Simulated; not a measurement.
{"formula": "MgCoP2O7", "space_group": "P-1", "property": "Bader charges", "method": {"name": "r²SCAN+U (U = 2.3 eV on Co), with Bader's analysis of the density", "program": "our DFT code", "known_error": "In our tests on over 100 crystals, our DFT code's and VASP's mean charges of an element differed by 0.01 e in the median, and by about 0.3 e at most, in perchlorates, where our DFT code's match a calculation with all the electrons."}, "notes": ["Sites are numbered by element in the order of the structure's list, and are given only where an element's atoms differ by 0.05 e or more.", "A Bader charge is not an oxidation state: in a salt it's usually smaller, and in an alloy it also counts how the atoms share the space.", "Our own script averages the atoms' charges, and gives any maximum of the density on a bond between two like atoms of a non-metal or metalloid to those atoms.", "The remaining notes are on the crystal's structure and ground state.", "In our tests on oxides, the gap in r²SCAN with a U missed measured ones by 0.5 eV on average, and was about as often too wide as too narrow.", "r²SCAN+U can choose the wrong magnetic order, or give one to a crystal that really has none."], "structure": {"cell": {"a": 6.18, "b": 6.538, "c": 6.917, "alpha": 79.02, "beta": 64.9, "gamma": 80.34}, "sites": [["Mg", "2i", 0.2006, 0.1565, 0.3742], ["Co", "2i", 0.4094, 0.3156, 0.6962], ["P", "2i", 0.1409, 0.6322, 0.1973], ["P", "2i", 0.2644, 0.8269, 0.7463], ["O", "2i", 0.0961, 0.9258, 0.6392], ["O", "2i", 0.0958, 0.7606, 0.9896], ["O", "2i", 0.1144, 0.3386, 0.6258], ["O", "2i", 0.222, 0.4084, 0.1547], ["O", "2i", 0.3129, 0.7479, 0.2274], ["O", "2i", 0.4119, 0.6328, 0.6476], ["O", "2i", 0.4392, 0.976, 0.7311]], "relaxed_in": "r²SCAN+U (U = 2.3 eV on Co)", "starting_structure": "a calculated one from the Materials Project"}, "values": {"mean_charges_e": {"Mg": 1.79, "Co": 1.49, "P": 3.89, "O": -1.58}, "charges_of_unlike_sites_e": {"O1": -1.62, "O2": -1.62, "O3": -1.57, "O4": -1.6, "O5": -1.53, "O6": -1.53, "O7": -1.58}, "mean_basin_volumes_Å3": {"Mg": 5.1, "Co": 10.5, "P": 2.7, "O": 14.6}}, "ground_state": {"method": "r²SCAN+U", "program": "our DFT code", "energy_above_hull_meV_per_atom": 34, "magnetic_order": "antiferromagnetic"}, "notes_on_the_results": {"notes": ["The remaining notes are on the crystal's structure and ground state.", "Another structure of this formula, one from the Materials Project in space group P-1 too but with its atoms arranged differently, lies 34 meV per atom below the crystal."]}, "run_times": {"this_property": ["Our DFT code, r²SCAN+U single point with Bader charges (44 atoms, 90 k-points, spin-polarised): 82 s on 16 vCPUs (AMD EPYC)."]}}